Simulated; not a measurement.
{"formula": "Y2ZrRu3", "space_group": "Cmmm", "property": "orbital make-up of the electronic states", "method": {"name": "r²SCAN, with Löwdin's projections of the states", "program": "our DFT code", "known_error": "In our tests on 61 crystals, our DFT code and VASP agreed within 0.05 eV on a centre and 1 point on a share nine times in ten, but another choice of orbitals often changes a share by 10 to 60% of itself, and typically moves a centre by 0.1 eV, or by 0.3 for an early metal's d and 0.7 for a metal's p."}, "notes": ["Our DFT code projects the states on free atoms' orbitals, made orthogonal by Löwdin's method, and our own script averages over energy, so counts and shares are approximate.", "A shell's centre is the mean energy of the middle 80% of its filled states, over all its element's atoms, and its marks are the means around their 10% and 90% points. Its count includes its share of the bonds, so a formally empty shell has one too.", "Energies are from the Fermi level, and states are counted down to −12 eV, or −17 for Y 4d and Zr 4d. A shell may have gaps between its marks, so its centre is a mean and needn't be a level. Weight in a distant band can pull a mark far out, and the centre too.", "Densities of states are of both spins, and are converged to about 5%, except beside narrow peaks and in dips. Those at the Fermi level are averaged over about 0.1 eV, so beside a steep edge they take in its tail.", "The rest of the states lies in shells that aren't named, such as most elements' outer s, or in no orbital, as between the atoms. Most metals' empty p shells aren't projected on, so their neighbours' counts and shares take in part of that weight.", "The d shell of Y is wide enough to take in part of the neighbours' states, so its weight in the filled states and at the Fermi level can be too high."], "structure": {"cell": {"a": 4.72, "b": 14.158, "c": 6.726}, "sites": [["Y", "2a", 0, 0, 0], ["Y", "2d", 0, 0, 0.5], ["Y", "4i", 0, 0.3336, 0], ["Zr", "4j", 0, 0.3323, 0.5], ["Ru", "4l", 0, 0.5, 0.2613], ["Ru", "8n", 0, 0.171, 0.2661]], "relaxed_in": "r²SCAN", "starting_structure": "a calculated one from the Alexandria database"}, "values": {"filled_shells": {"Y 4d": {"electrons_per_atom": 2.1, "centre_eV": -1.94, "lower_mark_eV": -3.3, "upper_mark_eV": -0.5}, "Zr 4d": {"electrons_per_atom": 2.8, "centre_eV": -2.24, "lower_mark_eV": -3.4, "upper_mark_eV": -0.6}, "Ru 4d": {"electrons_per_atom": 7.5, "centre_eV": -1.72, "lower_mark_eV": -3.0, "upper_mark_eV": -0.6}}, "states_at_the_fermi_level_per_eV_per_atom": 0.5, "mean_states_per_eV_per_atom_in_ranges_from_the_fermi_level": {"−1.5 to 0 eV": 1.44, "−0.3 to 0 eV": 0.6, "0 to 0.3 eV": 0.42, "0 to 1.5 eV": 0.37}, "shares_at_the_fermi_level_percent": {"Ru 4d": 39, "Y 4d": 23, "Zr 4d": 13, "the rest": 24}, "states_at_the_fermi_level_per_eV_per_atom_of_its_element": {"Y 4d": 0.35, "Zr 4d": 0.4, "Ru 4d": 0.39}}, "ground_state": {"method": "r²SCAN", "program": "our DFT code", "energy_above_hull_meV_per_atom": 19, "magnetic_order": "none"}, "notes_on_the_results": {"notes": ["Within 1.5 eV of the Fermi level the density of states, per eV and atom and averaged over about 0.1 eV, is highest (2.22) at −1.00 eV. Within 1.5 eV of the Fermi level it is lowest (0.21) at +0.80 eV."]}, "run_times": {"this_property": ["Our DFT code, r²SCAN single point with density of states (12 atoms, 384 k-points, 2,250-point k-mesh for the density of states): 35 s on 16 vCPUs (AMD EPYC)."]}}